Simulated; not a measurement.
{"formula": "Ag2CuSiS4", "space_group": "I-4", "property": "band gap", "method": {"name": "HSE06, without phonons or spin–orbit coupling", "program": "dft", "known_error": "In our tests HSE06 and r²SCAN disagreed on which magnets are half-metals, as on Co₂MnSi and Co₂FeSi, and we have no test of one spin's gap against measurement."}, "notes": ["HSE06 exaggerates a metal's splitting of the spins, and can make a half-metal of one that really has no such gap, or no moments.", "The calculation keeps the crystal's symmetry, so it could miss a gap that needs orbitals or charges to order, or atoms to pair."], "caution": "The crystal's structure or ground state is in some doubt; see the notes after the results.", "values": {"band_gap_eV": 0.0, "gap_of_one_spin_eV": 2.98}, "structure": {"cell": {"a": 5.592, "c": 10.31}, "sites": [["Ag", "2a", 0, 0, 0], ["Ag", "2c", 0, 0.5, 0.25], ["Cu", "2b", 0, 0, 0.5], ["Si", "2d", 0, 0.5, 0.75], ["S", "8g", 0.201, 0.2626, 0.6296]], "relaxed_in": "r²SCAN", "starting_structure": "a calculated one from the Alexandria database"}, "ground_state": {"method": "r²SCAN", "program": "dft", "energy_above_hull_meV_per_atom": 17, "band_gap_eV": 0.0, "magnetic_order": "ferromagnetic"}, "notes_on_the_results": {"notes": ["It is a half-metal in HSE06: the majority spin has a gap of 2.98 eV, with the Fermi level about 0.2 eV above the gap's lower edge.", "In r²SCAN it isn't a half-metal.", "The remaining notes are on the crystal's structure and ground state.", "DFT often gives a metal weak moments that the real one lacks, so this one's may not be real."]}, "run_times": {"this_property": ["HSE06 single point with band energies (8 atoms, 5×5×5 k-mesh, bands at 12 k-points, spin-polarised): 76 s on 16 vCPUs (AMD EPYC).", "PBEsol+U single point (8 atoms, 16 k-points, spin-polarised): 9 s on 4 vCPUs (AMD EPYC).", "HSE06 single point (8 atoms, 5×5×5 k-mesh, spin-polarised): 47 s on 16 vCPUs (AMD EPYC).", "Together these used 33 vCPU-minutes."]}}